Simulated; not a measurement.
{"formula": "C18H13N3", "space_group": "P-1", "property": "electric field gradients and quadrupole couplings", "method": {"name": "r²SCAN+rVV10", "program": "dft", "known_error": "In our tests on 74 crystals, 83 quadrupole couplings of various elements lay typically 10% from the measured ones, and within 25% four times in five, though small ones can be far off."}, "notes": ["The gradients are for atoms at rest. Vzz is the tensor's principal value of largest size. A coupling is the size of eQVzz/h, for the isotope's tabulated quadrupole moment Q (Stone, IAEA, INDC(NDS)-0833, 2021). A site's number counts its element's sites in the structure's order.", "Our tests had no ²H, and no ¹⁴N in a molecule. Where water or a CH₃, NH₃ or NH₄ group turns, a measured coupling is an average, and can be far smaller.", "The remaining notes are on the crystal's structure and ground state.", "In a crystal of molecules, the gap in r²SCAN+rVV10 was typically 35 to 45% narrower than by G₀W₀ in our tests."], "values": {"sites": {"C1": {"Vzz_1e21_V_per_m2": 2.95, "asymmetry": 0.02}, "C2": {"Vzz_1e21_V_per_m2": 3.02, "asymmetry": 0.54}, "C3": {"Vzz_1e21_V_per_m2": 3.81, "asymmetry": 0.03}, "C4": {"Vzz_1e21_V_per_m2": 2.83, "asymmetry": 0.41}, "C5": {"Vzz_1e21_V_per_m2": 2.63, "asymmetry": 0.39}, "C6": {"Vzz_1e21_V_per_m2": 2.79, "asymmetry": 0.34}, "C7": {"Vzz_1e21_V_per_m2": 2.83, "asymmetry": 0.28}, "C8": {"Vzz_1e21_V_per_m2": 2.93, "asymmetry": 0.21}, "C9": {"Vzz_1e21_V_per_m2": 2.27, "asymmetry": 0.58}, "C10": {"Vzz_1e21_V_per_m2": 2.8, "asymmetry": 0.15}, "C11": {"Vzz_1e21_V_per_m2": 3.47, "asymmetry": 0.64}, "C12": {"Vzz_1e21_V_per_m2": -2.53, "asymmetry": 0.56}, "C13": {"Vzz_1e21_V_per_m2": 3.84, "asymmetry": 0.1}, "C14": {"Vzz_1e21_V_per_m2": 2.85, "asymmetry": 0.1}, "C15": {"Vzz_1e21_V_per_m2": 2.88, "asymmetry": 0.31}, "C16": {"Vzz_1e21_V_per_m2": 2.56, "asymmetry": 0.24}, "C17": {"Vzz_1e21_V_per_m2": 0.61, "asymmetry": 0.73}, "C18": {"Vzz_1e21_V_per_m2": 2.63, "asymmetry": 0.24}, "H1": {"Vzz_1e21_V_per_m2": 2.85, "asymmetry": 0.06, "isotope": "2H", "quadrupole_coupling_size_MHz": 0.197, "highest_NQR_line_MHz": 0.15}, "H2": {"Vzz_1e21_V_per_m2": 2.81, "asymmetry": 0.06, "isotope": "2H", "quadrupole_coupling_size_MHz": 0.194, "highest_NQR_line_MHz": 0.149}, "H3": {"Vzz_1e21_V_per_m2": 2.81, "asymmetry": 0.03, "isotope": "2H", "quadrupole_coupling_size_MHz": 0.194, "highest_NQR_line_MHz": 0.147}, "H4": {"Vzz_1e21_V_per_m2": 2.72, "asymmetry": 0.06, "isotope": "2H", "quadrupole_coupling_size_MHz": 0.188, "highest_NQR_line_MHz": 0.144}, "H5": {"Vzz_1e21_V_per_m2": 2.83, "asymmetry": 0.06, "isotope": "2H", "quadrupole_coupling_size_MHz": 0.196, "highest_NQR_line_MHz": 0.15}, "H6": {"Vzz_1e21_V_per_m2": 2.66, "asymmetry": 0.08, "isotope": "2H", "quadrupole_coupling_size_MHz": 0.184, "highest_NQR_line_MHz": 0.142}, "H7": {"Vzz_1e21_V_per_m2": 2.86, "asymmetry": 0.04, "isotope": "2H", "quadrupole_coupling_size_MHz": 0.198, "highest_NQR_line_MHz": 0.151}, "H8": {"Vzz_1e21_V_per_m2": 2.87, "asymmetry": 0.07, "isotope": "2H", "quadrupole_coupling_size_MHz": 0.198, "highest_NQR_line_MHz": 0.152}, "H9": {"Vzz_1e21_V_per_m2": 2.77, "asymmetry": 0.03, "isotope": "2H", "quadrupole_coupling_size_MHz": 0.192, "highest_NQR_line_MHz": 0.145}, "H10": {"Vzz_1e21_V_per_m2": 2.89, "asymmetry": 0.06, "isotope": "2H", "quadrupole_coupling_size_MHz": 0.2, "highest_NQR_line_MHz": 0.153}, "H11": {"Vzz_1e21_V_per_m2": 2.81, "asymmetry": 0.04, "isotope": "2H", "quadrupole_coupling_size_MHz": 0.194, "highest_NQR_line_MHz": 0.148}, "H12": {"Vzz_1e21_V_per_m2": 2.85, "asymmetry": 0.06, "isotope": "2H", "quadrupole_coupling_size_MHz": 0.197, "highest_NQR_line_MHz": 0.151}, "H13": {"Vzz_1e21_V_per_m2": 2.77, "asymmetry": 0.05, "isotope": "2H", "quadrupole_coupling_size_MHz": 0.191, "highest_NQR_line_MHz": 0.146}, "N1": {"Vzz_1e21_V_per_m2": -9.77, "asymmetry": 0.28, "Vzz_axis": "at 57° to its shortest bond (to C)", "isotope": "14N", "quadrupole_coupling_size_MHz": 4.83, "highest_NQR_line_MHz": 3.97}, "N2": {"Vzz_1e21_V_per_m2": -9.73, "asymmetry": 0.3, "Vzz_axis": "at 57° to its shortest bond (to C)", "isotope": "14N", "quadrupole_coupling_size_MHz": 4.81, "highest_NQR_line_MHz": 3.96}, "N3": {"Vzz_1e21_V_per_m2": -8.89, "asymmetry": 0.23, "Vzz_axis": "at 58° to its shortest bond (to C)", "isotope": "14N", "quadrupole_coupling_size_MHz": 4.4, "highest_NQR_line_MHz": 3.55}}}, "structure": {"cell": {"a": 7.206, "b": 8.537, "c": 10.785, "alpha": 77.09, "beta": 89.44, "gamma": 89.04}, "sites": [["C", "2i", 0.0134, 0.4325, 0.1791], ["C", "2i", 0.0218, 0.2887, 0.1381], ["C", "2i", 0.0687, 0.5644, 0.7039], ["C", "2i", 0.1176, 0.8471, 0.6834], ["C", "2i", 0.1363, 0.7085, 0.6343], ["C", "2i", 0.1925, 0.9832, 0.5888], ["C", "2i", 0.1968, 0.796, 0.2232], ["C", "2i", 0.2183, 0.7519, 0.5055], ["C", "2i", 0.2506, 0.9274, 0.4807], ["C", "2i", 0.2484, 0.8319, 0.0959], ["C", "2i", 0.2791, 0.2373, 0.5027], ["C", "2i", 0.3055, 0.6895, 0.3122], ["C", "2i", 0.3326, 0.0358, 0.3811], ["C", "2i", 0.346, 0.1938, 0.3935], ["C", "2i", 0.4073, 0.7632, 0.0533], ["C", "2i", 0.4612, 0.6154, 0.2701], ["C", "2i", 0.4621, 0.8035, 0.9156], ["C", "2i", 0.488, 0.3458, 0.8573], ["H", "2i", 0.0738, 0.5398, 0.1209], ["H", "2i", 0.084, 0.286, 0.0464], ["H", "2i", 0.076, 0.455, 0.6685], ["H", "2i", 0.0724, 0.8498, 0.2542], ["H", "2i", 0.1642, 0.9158, 0.0277], ["H", "2i", 0.2842, 0.3621, 0.5098], ["H", "2i", 0.3829, 1.0003, 0.2966], ["H", "2i", 0.3638, 0.4008, 0.888], ["H", "2i", 0.4169, 0.7103, 0.8677], ["H", "2i", 0.4053, 0.2848, 0.3178], ["H", "2i", 0.3875, 0.1877, 0.0958], ["H", "2i", 0.4557, 0.468, 0.6609], ["H", "2i", 0.3984, 0.9169, 0.8664], ["N", "2i", 0.0419, 0.8518, 0.7952], ["N", "2i", 0.2042, 0.1335, 0.6019], ["N", "2i", 0.2534, 0.6465, 0.4402]], "relaxed_in": "r²SCAN+rVV10", "starting_structure": "a measured one from the Crystallography Open Database"}, "ground_state": {"method": "r²SCAN+rVV10", "program": "dft", "energy_above_hull_meV_per_atom": 213, "magnetic_order": "none"}, "notes_on_the_results": {"notes": ["By Löwdin's projections, N1's p orbital along the axis of Vzz holds 1.62 electrons, and the two across it 1.14 each on average; N2's p orbital along the axis of Vzz holds 1.62 electrons, and the two across it 1.14 each on average; N3's p orbital along the axis of Vzz holds 1.59 electrons, and the two across it 1.15 each on average. These counts move charge from anions to cations, so they compare only between sites with like neighbours, and to about 0.03 electron. In our tests such counts followed large changes of a gradient, but not always those of about 10%.", "The remaining notes are on the crystal's structure and ground state.", "Its volume ends 8% smaller than in the measured structure from which it began. The calculation leaves out thermal and zero-point expansion."]}, "run_times": {"this_property": ["r²SCAN+rVV10 single point with electric field gradients (68 atoms, 72 k-points): 28 s on 16 vCPUs (AMD EPYC).", "r²SCAN+rVV10 single point (68 atoms, 72 k-points): 45 s on 16 vCPUs (AMD EPYC).", "Together these used 19 vCPU-minutes."]}}